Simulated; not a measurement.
{"formula": "AgSnAsS4", "space_group": "Imma", "property": "infrared spectrum", "method": {"name": "r²SCAN, from the harmonic vibrations at Γ and the Born charges", "program": "dft", "known_error": "In our tests of r²SCAN on 200 measured infrared and Raman lines of 41 crystals, half of the frequencies were within 1.6% and nine in ten within 7%, soft ones worst, but no intensity was compared with a measurement."}, "notes": ["By symmetry, the optical modes are 5Ag + 2B1g + 4B2g + 4B3g, seen in Raman spectra alone; 8B1u + 6B2u + 6B3u, seen in infrared spectra alone; and 4Au, seen in neither.", "Only a few kinds of bond are examined in naming a mode's motion, so it may also stretch others.", "The lines are at their harmonic, transverse frequencies, and a negative one is imaginary. Stability away from Γ wasn't calculated. Intensities are areas, averaged over directions and for a mole of the formula as it's written. A relative one has the largest as 100, and is null where symmetry forbids the line. Brackets give the direction of the field that is absorbed. Only the main shares of the kinetic energy are given.", "The values leave out spin–orbit coupling.", "The remaining notes are on the crystal's structure and ground state.", "r²SCAN puts Cu's and Ag's filled d levels too high, so such a compound's gap is typically 0.6 to 1.1 eV too narrow, and can close."], "caution": "Some of these results are doubtful; see the notes after them.", "values": {"infrared_active_lines": 20, "strongest_line_cm-1": null, "as_calculated_for_the_unstable_structure": {"strongest_line_cm-1": null, "its_intensity_km_per_mol": null, "total_intensity_km_per_mol": 4121, "highest_polar_longitudinal_frequency_cm-1": 333, "lines": [{"frequency_cm-1": -83, "symmetry": "Au", "relative_intensity": null, "raman_active": false, "kinetic_energy": "As 57%, S 42%"}, {"frequency_cm-1": -47, "symmetry": "B3u (∥ a)", "relative_intensity": 100, "raman_active": false, "kinetic_energy": "As 66%, S 31%"}, {"frequency_cm-1": 61, "symmetry": "B1u (∥ c)", "relative_intensity": 3, "raman_active": false, "kinetic_energy": "Ag 49%, Sn 24%, As 19%"}, {"frequency_cm-1": 64, "symmetry": "B2u (∥ b)", "relative_intensity": 0, "raman_active": false, "kinetic_energy": "Sn 63%, As 19%, S 17%"}, {"frequency_cm-1": 66, "symmetry": "Au", "relative_intensity": null, "raman_active": false, "kinetic_energy": "Sn 69%, S 19%"}, {"frequency_cm-1": 69, "symmetry": "B3u (∥ a)", "relative_intensity": 9, "raman_active": false, "kinetic_energy": "Ag 38%, S 33%, As 26%"}, {"frequency_cm-1": 69, "symmetry": "B2g", "relative_intensity": null, "raman_active": true, "kinetic_energy": "Ag 97%"}, {"frequency_cm-1": 70, "symmetry": "B2u (∥ b)", "relative_intensity": 1, "raman_active": false, "kinetic_energy": "Ag 49%, Sn 39%"}, {"frequency_cm-1": 72, "symmetry": "B3u (∥ a)", "relative_intensity": 3, "raman_active": false, "kinetic_energy": "As 38%, Sn 23%, Ag 22%"}, {"frequency_cm-1": 74, "symmetry": "Ag", "relative_intensity": null, "raman_active": true, "kinetic_energy": "Ag 96%"}, {"frequency_cm-1": 81, "symmetry": "B3g", "relative_intensity": null, "raman_active": true, "kinetic_energy": "Ag 95%"}, {"frequency_cm-1": 95, "symmetry": "B1u (∥ c)", "relative_intensity": 3, "raman_active": false, "kinetic_energy": "Sn 56%, As 38%"}, {"frequency_cm-1": 114, "symmetry": "Au", "relative_intensity": null, "raman_active": false, "kinetic_energy": "S 48%, As 29%, Sn 23%"}, {"frequency_cm-1": 130, "symmetry": "B1u (∥ c)", "relative_intensity": 45, "raman_active": false, "kinetic_energy": "S 44%, As 25%, Sn 17%"}, {"frequency_cm-1": 135, "symmetry": "B3u (∥ a)", "relative_intensity": 0, "raman_active": false, "kinetic_energy": "S 83%"}, {"frequency_cm-1": 167, "symmetry": "B2u (∥ b)", "relative_intensity": 10, "raman_active": false, "kinetic_energy": "Sn 37%, As 25%, Ag 22%"}, {"frequency_cm-1": 176, "symmetry": "B3u (∥ a)", "relative_intensity": 2, "raman_active": false, "kinetic_energy": "As 42%, S 33%, Sn 17%"}, {"frequency_cm-1": 187, "symmetry": "B1g", "relative_intensity": null, "raman_active": true, "kinetic_energy": "S 100%", "motion": "stretches Sn–S"}, {"frequency_cm-1": 193, "symmetry": "B1u (∥ c)", "relative_intensity": 24, "raman_active": false, "kinetic_energy": "S 55%, As 24%, Sn 16%"}, {"frequency_cm-1": 197, "symmetry": "B3g", "relative_intensity": null, "raman_active": true, "kinetic_energy": "S 100%", "motion": "stretches Sn–S"}, {"frequency_cm-1": 211, "symmetry": "B2g", "relative_intensity": null, "raman_active": true, "kinetic_energy": "S 100%"}, {"frequency_cm-1": 211, "symmetry": "B1u (∥ c)", "relative_intensity": 0, "raman_active": false, "kinetic_energy": "As 60%, Sn 29%"}, {"frequency_cm-1": 212, "symmetry": "B2u (∥ b)", "relative_intensity": 0, "raman_active": false, "kinetic_energy": "S 83%", "motion": "stretches Sn–S"}, {"frequency_cm-1": 226, "symmetry": "B2u (∥ b)", "relative_intensity": 52, "raman_active": false, "kinetic_energy": "S 64%, As 23%", "motion": "stretches Sn–S"}, {"frequency_cm-1": 228, "symmetry": "B1g", "relative_intensity": null, "raman_active": true, "kinetic_energy": "S 100%"}, {"frequency_cm-1": 230, "symmetry": "B1u (∥ c)", "relative_intensity": 0, "raman_active": false, "kinetic_energy": "S 83%"}, {"frequency_cm-1": 232, "symmetry": "Ag", "relative_intensity": null, "raman_active": true, "kinetic_energy": "S 100%"}, {"frequency_cm-1": 233, "symmetry": "B2g", "relative_intensity": null, "raman_active": true, "kinetic_energy": "S 99%"}, {"frequency_cm-1": 245, "symmetry": "Au", "relative_intensity": null, "raman_active": false, "kinetic_energy": "S 91%", "motion": "stretches Sn–S"}, {"frequency_cm-1": 249, "symmetry": "Ag", "relative_intensity": null, "raman_active": true, "kinetic_energy": "S 99%"}, {"frequency_cm-1": 251, "symmetry": "B3g", "relative_intensity": null, "raman_active": true, "kinetic_energy": "S 98%"}, {"frequency_cm-1": 293, "symmetry": "B2g", "relative_intensity": null, "raman_active": true, "kinetic_energy": "S 98%", "motion": "stretches Ag–S"}, {"frequency_cm-1": 299, "symmetry": "Ag", "relative_intensity": null, "raman_active": true, "kinetic_energy": "S 98%", "motion": "stretches Ag–S"}, {"frequency_cm-1": 305, "symmetry": "B3g", "relative_intensity": null, "raman_active": true, "kinetic_energy": "S 97%", "motion": "stretches Ag–S and Sn–S"}, {"frequency_cm-1": 310, "symmetry": "B3u (∥ a)", "relative_intensity": 10, "raman_active": false, "kinetic_energy": "S 74%, Sn 18%", "motion": "stretches Sn–S and Ag–S"}, {"frequency_cm-1": 317, "symmetry": "B1u (∥ c)", "relative_intensity": 8, "raman_active": false, "kinetic_energy": "S 75%", "motion": "stretches Ag–S and Sn–S"}, {"frequency_cm-1": 327, "symmetry": "B2u (∥ b)", "relative_intensity": 2, "raman_active": false, "kinetic_energy": "S 78%", "motion": "stretches Ag–S and Sn–S"}, {"frequency_cm-1": 329, "symmetry": "B1u (∥ c)", "relative_intensity": 1, "raman_active": false, "kinetic_energy": "S 92%", "motion": "stretches Sn–S and Ag–S"}, {"frequency_cm-1": 336, "symmetry": "Ag", "relative_intensity": null, "raman_active": true, "kinetic_energy": "S 100%", "motion": "stretches Ag–S"}]}}, "structure": {"cell": {"a": 7.584, "b": 7.677, "c": 10.659}, "sites": [["Ag", "4e", 0, 0.25, 0.6339], ["Sn", "4a", 0, 0, 0], ["As", "4c", 0.25, 0.25, 0.25], ["S", "8h", 0, 0.0196, 0.2384], ["S", "8i", 0.2315, 0.25, 0.0051]], "relaxed_in": "r²SCAN", "starting_structure": "a calculated one from the Alexandria database"}, "ground_state": {"method": "r²SCAN", "program": "dft", "energy_above_hull_meV_per_atom": 53, "magnetic_order": "none"}, "notes_on_the_results": {"notes": ["The mode at 47i cm⁻¹ would give the strongest line if its frequency were real. No line or strength counts as a value, since the structure is unstable.", "The Born charges, as means over directions and each element's atoms, are 0.94 for Ag, 4.11 for Sn, 4.74 for As and −2.45 for S. A line's dipole needn't follow from the mean Born charges, since their principal values run from 2.22 to 6.88 for Sn, from 2.83 to 7.86 for As and from −3.80 to −1.12 for S.", "An imaginary frequency means that in r²SCAN the crystal would distort along that vibration. Moving the atoms along the vibration at 83i cm⁻¹ would lower the space group to I2_12_12_1."]}, "run_times": {"this_property": ["r²SCAN DFPT Γ-point phonons, permittivity and Born charges with their ground state (14 atoms, 4×4×4 k-mesh, further k-points of its own for the field's response): 47 s on 16 vCPUs (AMD EPYC)."]}}